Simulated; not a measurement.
{"formula": "Sn4OF6", "space_group": "P2_12_12_1", "property": "Mössbauer parameters", "of": {"nucleus": "119Sn"}, "method": {"name": "r²SCAN", "program": "dft", "known_error": "In our tests its isomer shifts missed 27 measured ones by 0.12 mm/s on average, and its splittings were typically a quarter off, and too large for tin(II)."}, "notes": ["The parameters are for atoms at rest. Velocities are for the γ ray of 23.87 keV. The splitting has the sign of eQVzz, for the excited level's tabulated quadrupole moment Q of −132 mb (Stone, IAEA, INDC(NDS)-0833, 2021). A site's number counts its element's sites in the structure's order.", "The isomer shift is against CaSnO₃ or SnO₂, from the density at the nucleus by a straight line that is fitted to the measured shifts of 27 sites. How well it ranks similar crystals hasn't been tested.", "Spin–orbit coupling is left out, which can move the gradients at and beside Sn. In our tests it moved some heavy elements' by next to nothing, and Bi's in Bi₂Se₃ by over half.", "The remaining notes are on the crystal's structure and ground state.", "The gap of a halide in r²SCAN is typically 25 to 35% too narrow, by our tests."], "values": {"sites": {"Sn1": {"isomer_shift_mm_per_s": 3.2, "quadrupole_splitting_mm_per_s": 2.78, "Vzz_1e21_V_per_m2": -33.0, "asymmetry": 0.29, "Vzz_axis": "at 25° to its shortest bond (to O)"}, "Sn2": {"isomer_shift_mm_per_s": 3.06, "quadrupole_splitting_mm_per_s": 2.62, "Vzz_1e21_V_per_m2": -31.3, "asymmetry": 0.26, "Vzz_axis": "along b"}, "Sn3": {"isomer_shift_mm_per_s": 3.26, "quadrupole_splitting_mm_per_s": 2.76, "Vzz_1e21_V_per_m2": -33.3, "asymmetry": 0.08, "Vzz_axis": "at 23° to its shortest bond (to O)"}, "Sn4": {"isomer_shift_mm_per_s": 3.34, "quadrupole_splitting_mm_per_s": 1.83, "Vzz_1e21_V_per_m2": -22.1, "asymmetry": 0.12, "Vzz_axis": "at 43° to its shortest bond (to F)"}}, "mean_isomer_shift_mm_per_s": 3.22}, "structure": {"cell": {"a": 4.944, "b": 10.813, "c": 16.081}, "sites": [["Sn", "4a", 0.0374, 0.0288, 0.1911], ["Sn", "4a", 0.0357, 0.7004, 0.681], ["Sn", "4a", 0.0367, 0.9118, 0.5138], ["Sn", "4a", 0.1404, 0.3064, 0.5912], ["O", "4a", 0.1652, 0.8685, 0.6332], ["F", "4a", 0.1326, 0.7879, 0.7954], ["F", "4a", 0.1481, 0.2373, 0.9662], ["F", "4a", 0.1507, 0.5261, 0.4255], ["F", "4a", 0.153, 0.7205, 0.2978], ["F", "4a", 0.1988, 0.1209, 0.6194], ["F", "4a", 0.2284, 0.7641, 0.9644]], "relaxed_in": "r²SCAN", "starting_structure": "a calculated one from the Materials Project"}, "ground_state": {"method": "r²SCAN", "program": "dft", "energy_above_hull_meV_per_atom": 0, "magnetic_order": "none"}, "notes_on_the_results": {"notes": ["By Löwdin's projections, Sn1's valence shell holds 1.71 s and 1.26 p electrons, of which the p orbital along the axis of Vzz holds 0.64 electrons, and the two across it 0.31 each on average; Sn2's valence shell holds 1.69 s and 1.30 p electrons, of which the p orbital along the axis of Vzz holds 0.66 electrons, and the two across it 0.32 each on average; Sn3's valence shell holds 1.71 s and 1.26 p electrons, of which the p orbital along the axis of Vzz holds 0.64 electrons, and the two across it 0.31 each on average. These counts move charge from anions to cations, so they compare only between sites with like neighbours, and to about 0.03 electron. In our tests such counts followed large changes of a gradient, but not always those of about 10%. In a few test crystals an s electron was worth about +3.6 mm/s of shift, and a p electron −0.4."]}, "run_times": {"this_property": ["r²SCAN single point with electric field gradients (44 atoms, 48 k-points): 44 s on 16 vCPUs (AMD EPYC).", "r²SCAN single point (44 atoms, 48 k-points): 54 s on 16 vCPUs (AMD EPYC).", "Together these used 26 vCPU-minutes."]}}